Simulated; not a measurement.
{"material": "amorphous SiO₂/largely crystalline HfO₂ with an oxide layer of 75% Lu and 25% Ho", "family": "dipole layers between amorphous silica and largely crystalline hafnia", "design": {"dopant": "Ho", "codopant": "Lu", "share": 75}, "added_cations_1e14_per_cm2": {"Ho": 1.81, "Lu": 5.44}, "method": "Learned potentials made this structure. NEP89 quenched the two films, and PET-MAD relaxed them, and then, with every mass set to 25 u, melted the middle of the stack at 5000 K, held it at 3200 K for 4.5 ps, cooled it to 1400 K in 9 ps and then to 100 K, and relaxed it. r²SCAN in our DFT code at 500 eV (PAW, Γ point, dipole correction) then relaxed it for up to 12 steps, towards 0.12 eV/Å. Atoms tagged 0 stayed where the potentials put them, and those tagged 2 moved as one body. The undoped stacks' and crystalline oxides' values were calculated beforehand in our DFT code, with the same PAW files. A threshold shift is the vacuum step of a blank, which is the same stack with a layer of HfO₂, less this stack's. The learned potential is poor for open 4f shells, so it melted Y in place of Ho, and only the DFT relaxation tells the two apart. There Ho is trivalent, with its 4f electrons held in the core, so their levels are left out of the gap.", "check_against_measurements": "This method missed its check: for six elements, differences between mean shifts were 0.32 V off, where 0.25 was allowed and predicting no change gives 0.44. That supports a large change's direction, and not its size. The other quantities are unchecked. No measured shift was compared for Ho. No measured shift was compared for Lu.", "limits": "There is no silicon channel, gate metal or fixed charge, and the layer was put at the interface by hand. The potentials have no explicit long-range electrostatics. PET-MAD's energies favour large dipoles more than r²SCAN's do, so it probably exaggerates differences between layers. The slab's free faces can set its gap. The melt's height is fixed by an assumed volume for each oxide, which the added thickness mostly repeats.", "note": "This is one small glass. Its step scatters from glass to glass by 0.6 to 1.2 V, depending on the layer, so only the mean of many is a prediction. A state's shares are as our DFT code divides it among the atoms, and another division would give other shares.", "caution": "Some of these results are doubtful; see the notes after them.", "zero_of_the_shifts": "The blank only adds HfO₂ to HfO₂, which should shift nothing, yet its vacuum step lies 0.26 ± 0.05 V from that of the stack with no layer, for an unknown cause. So the zero of these shifts is unsure by about that much, and those from the blank were mostly more negative than the measured ones. This layer's mean shift is negative from the blank and positive from the stack with no layer, so the calculation doesn't show which way it moves a threshold.", "threshold_shift_of_all_cells_V": {"mean": -0.136, "standard_error": 0.077, "cells": 128, "mean_from_the_stack_with_no_layer": 0.129}, "r2SCAN": {"vacuum_step_hafnia_less_silica_eV": -1.768, "slab_gap_eV": 3.479, "highest_filled_state_shares": {"O": 0.92, "Si": 0.0, "Hf": 0.03, "Lu": 0.04, "Ho": 0.01}, "lowest_empty_state_shares": {"O": 0.5, "Si": 0.0, "Hf": 0.44, "Lu": 0.05, "Ho": 0.0}, "threshold_shift_V": 0.677, "largest_force_left_eV_per_angstrom": 0.193, "dopants": {"Ho": {"effective_coordination_number": 5.39, "oxygen_bond_angstrom": 2.282, "share_of_its_oxygens_on_Si": 0.18, "share_of_its_oxygens_on_Hf": 0.64}, "Lu": {"effective_coordination_number": 5.2, "oxygen_bond_angstrom": 2.21, "share_of_its_oxygens_on_Si": 0.15, "share_of_its_oxygens_on_Hf": 0.73}}, "Si_O_Si_bridges": 45, "oxygens_on_one_Si": 6, "O_O_bonds": 0}, "structure_from_the_learned_potentials": {"cell_angstrom": [10.5, 10.5, 29.0], "elements": "O O O Si O O Si Si O O O O O O Si O O Si Si O O O Si O O Si Si Si Si O O O Si Si O O O O O O O O O Si O Si O O O O O O Si Si Si O Si O Si O Si O O Si O Si Si O O O O O O O Hf Hf O O O Hf O O O Hf O Hf Hf O O O O Hf O Hf O O Hf O Hf O Hf O O Hf O Hf O O O O O O Hf O O O O Hf Hf Hf O O O O O Hf O Hf O O O Hf Hf Hf O O Hf O Hf O O O O O O O Lu O O Lu Ho O Lu Lu Lu O O O O Lu O Ho O O", "tags": "01010100010011000111100111110000001010000111001100110011100000001111001121211112211112222111111121111222212212222111221122211112121121122122112111111111111111111111", "positions_angstrom": [[1.491, 1.993, 8.702], [2.577, 3.735, 10.421], [9.067, 2.102, 5.196], [6.451, 7.494, 11.139], [9.126, 8.83, 7.354], [3.292, 7.266, 12.723], [10.117, 4.784, 8.078], [3.852, 3.66, 6.365], [1.049, 8.034, 7.42], [5.331, 8.132, 10.109], [8.272, 7.332, 5.353], [5.706, 0.946, 7.923], [7.292, 2.179, 9.649], [0.231, 10.163, 8.854], [5.2, 6.271, 6.98], [8.322, 10.027, 5.158], [3.523, 3.583, 7.925], [0.566, 1.019, 9.639], [3.15, 3.618, 11.97], [2.098, 4.445, 12.91], [9.378, 9.337, 11.412], [2.605, 4.09, 5.453], [10.39, 8.672, 8.356], [1.404, 0.65, 10.962], [7.713, 6.879, 10.222], [8.358, 2.202, 10.885], [7.893, 9.924, 11.24], [9.287, 6.531, 10.3], [1.323, 4.971, 5.827], [8.034, 4.657, 5.55], [4.728, 7.453, 5.974], [4.507, 6.543, 8.427], [7.152, 0.854, 8.674], [3.943, 8.838, 6.27], [2.777, 7.938, 10.16], [4.949, 4.838, 6.275], [9.829, 5.066, 9.685], [9.481, 3.463, 7.374], [6.614, 1.457, 5.477], [8.233, 0.871, 7.455], [0.058, 4.29, 5.088], [7.489, 10.118, 9.665], [4.67, 4.015, 12.097], [4.038, 7.922, 9.134], [1.112, 4.947, 7.455], [1.286, 8.006, 5.808], [9.766, 1.819, 10.175], [3.684, 1.471, 9.947], [4.82, 10.1, 5.843], [6.773, 6.34, 7.241], [9.759, 6.696, 11.888], [10.159, 7.648, 9.545], [9.26, 3.594, 5.757], [5.319, 1.043, 6.333], [2.885, 2.727, 9.178], [6.133, 6.447, 12.267], [2.971, 0.84, 11.314], [9.29, 6.03, 7.438], [9.034, 8.709, 5.729], [0.013, 8.662, 5.08], [8.076, 6.075, 6.357], [2.578, 8.879, 5.419], [1.52, 6.485, 5.33], [8.101, 0.973, 5.832], [6.903, 8.881, 11.918], [2.704, 8.39, 11.739], [10.102, 8.278, 12.431], [1.168, 8.537, 12.219], [3.565, 8.89, 7.849], [4.25, 2.17, 5.937], [3.448, 9.873, 11.827], [7.877, 0.933, 11.915], [6.921, 5.414, 23.214], [9.6, 8.604, 13.913], [4.209, 5.651, 23.314], [4.384, 9.415, 19.455], [2.458, 8.862, 18.284], [3.171, 0.701, 19.732], [0.114, 10.344, 19.895], [4.325, 1.749, 23.353], [8.233, 0.3, 23.356], [5.199, 3.609, 19.823], [7.612, 4.19, 20.151], [9.274, 8.903, 19.608], [8.436, 3.374, 11.964], [6.99, 7.342, 22.528], [1.427, 3.607, 21.745], [5.287, 7.364, 23.747], [0.007, 3.532, 23.333], [2.871, 0.905, 15.506], [0.596, 1.842, 17.861], [1.196, 3.942, 17.932], [0.623, 5.987, 14.487], [2.789, 9.556, 16.393], [8.372, 1.33, 20.975], [10.144, 3.708, 19.294], [9.583, 9.122, 23.149], [5.0, 7.439, 19.088], [4.238, 5.58, 19.423], [4.697, 9.841, 17.369], [9.763, 1.672, 19.312], [8.049, 8.1, 23.92], [8.336, 6.224, 21.383], [9.199, 5.151, 22.908], [5.716, 1.998, 21.92], [3.81, 2.35, 18.989], [2.739, 2.158, 22.272], [4.919, 5.438, 21.499], [6.083, 0.021, 19.666], [2.355, 5.064, 22.751], [3.004, 0.041, 23.513], [8.508, 9.055, 21.439], [6.411, 3.92, 21.766], [8.105, 5.063, 17.692], [3.274, 9.312, 21.231], [8.052, 2.027, 18.207], [10.282, 6.811, 23.393], [4.198, 8.978, 22.983], [2.625, 6.207, 14.262], [9.202, 9.276, 15.764], [4.656, 3.699, 23.828], [5.517, 0.059, 23.474], [8.044, 3.338, 22.812], [8.46, 4.434, 14.448], [0.621, 9.892, 16.133], [9.192, 5.58, 19.572], [2.48, 3.685, 19.898], [9.41, 1.843, 22.69], [0.083, 7.386, 19.971], [0.231, 0.394, 23.301], [2.59, 6.623, 20.344], [6.797, 3.641, 18.365], [6.853, 0.158, 21.848], [1.647, 7.109, 18.658], [2.851, 7.826, 15.517], [2.902, 7.392, 23.209], [1.712, 0.262, 21.78], [8.083, 7.274, 19.107], [1.319, 6.869, 22.002], [5.824, 8.813, 21.58], [0.395, 1.923, 21.202], [0.092, 5.18, 21.324], [0.861, 8.838, 22.116], [5.435, 2.235, 17.533], [2.92, 2.972, 17.341], [6.113, 2.809, 14.534], [6.763, 6.909, 17.599], [10.196, 2.196, 14.029], [5.515, 5.189, 17.844], [8.053, 2.102, 14.036], [4.24, 2.762, 15.544], [0.146, 5.898, 17.917], [5.946, 4.779, 13.484], [0.826, 1.629, 15.729], [6.75, 0.422, 17.549], [8.304, 7.489, 16.158], [8.592, 9.712, 17.903], [0.498, 3.837, 16.114], [4.14, 4.952, 14.799], [9.508, 5.574, 15.916], [7.995, 0.34, 15.487], [10.312, 4.244, 13.168], [2.732, 5.571, 18.009], [3.066, 2.007, 12.447]]}, "structure_after_r2SCAN": {"cell_angstrom": [10.5, 10.5, 29.0], "elements": "O O O Si O O Si Si O O O O O O Si O O Si Si O O O Si O O Si Si Si Si O O O Si Si O O O O O O O O O Si O Si O O O O O O Si Si Si O Si O Si O Si O O Si O Si Si O O O O O O O Hf Hf O O O Hf O O O Hf O Hf Hf O O O O Hf O Hf O O Hf O Hf O Hf O O Hf O Hf O O O O O O Hf O O O O Hf Hf Hf O O O O O Hf O Hf O O O Hf Hf Hf O O Hf O Hf O O O O O O O Lu O O Lu Ho O Lu Lu Lu O O O O Lu O Ho O O", "tags": "01010100010011000111100111110000001010000111001100110011100000001111001121211112211112222111111121111222212212222111221122211112121121122122112111111111111111111111", "positions_angstrom": [[1.491, 1.993, 8.702], [2.614, 3.724, 10.416], [9.067, 2.102, 5.196], [6.465, 7.57, 11.013], [9.126, 8.83, 7.354], [3.354, 7.238, 12.563], [10.117, 4.784, 8.078], [3.852, 3.66, 6.365], [1.049, 8.034, 7.42], [5.363, 8.25, 10.002], [8.272, 7.332, 5.353], [5.706, 0.946, 7.923], [7.28, 2.197, 9.612], [0.28, 10.145, 8.863], [5.2, 6.271, 6.98], [8.322, 10.027, 5.158], [3.523, 3.583, 7.925], [0.589, 1.008, 9.635], [3.236, 3.594, 11.93], [2.201, 4.314, 12.974], [9.43, 9.38, 11.382], [2.605, 4.09, 5.453], [10.39, 8.672, 8.356], [1.426, 0.707, 10.979], [7.727, 6.923, 10.134], [8.386, 2.234, 10.801], [7.943, 9.944, 11.201], [9.288, 6.531, 10.26], [1.323, 4.971, 5.827], [8.034, 4.657, 5.55], [4.728, 7.453, 5.974], [4.507, 6.543, 8.427], [7.152, 0.854, 8.674], [3.943, 8.838, 6.27], [2.776, 7.934, 10.092], [4.949, 4.838, 6.275], [9.827, 5.06, 9.677], [9.481, 3.463, 7.374], [6.614, 1.457, 5.477], [8.233, 0.871, 7.455], [0.058, 4.29, 5.088], [7.529, 10.116, 9.634], [4.756, 3.968, 12.083], [4.049, 7.935, 9.098], [1.112, 4.947, 7.455], [1.286, 8.006, 5.808], [9.768, 1.8, 10.096], [3.7, 1.46, 9.904], [4.82, 10.1, 5.843], [6.773, 6.34, 7.241], [9.753, 6.716, 11.834], [10.184, 7.642, 9.536], [9.26, 3.594, 5.757], [5.319, 1.043, 6.333], [2.89, 2.717, 9.16], [6.052, 6.517, 12.089], [3.013, 0.83, 11.277], [9.29, 6.03, 7.438], [9.034, 8.709, 5.729], [0.013, 8.662, 5.08], [8.076, 6.075, 6.357], [2.578, 8.879, 5.419], [1.52, 6.485, 5.33], [8.101, 0.973, 5.832], [6.942, 8.905, 11.866], [2.725, 8.39, 11.652], [10.146, 8.27, 12.356], [1.206, 8.551, 12.155], [3.565, 8.89, 7.849], [4.25, 2.17, 5.937], [3.484, 9.858, 11.761], [7.902, 0.964, 11.84], [6.615, 5.666, 22.698], [9.63, 8.554, 13.836], [3.903, 5.903, 22.798], [4.322, 9.596, 19.051], [2.452, 9.02, 17.913], [3.247, 0.868, 18.795], [-0.001, 10.601, 19.538], [4.019, 2.001, 22.838], [7.927, 0.552, 22.84], [4.889, 3.832, 19.252], [7.278, 4.48, 19.616], [9.108, 9.183, 19.183], [8.497, 3.415, 11.853], [6.684, 7.594, 22.012], [1.121, 3.859, 21.229], [4.981, 7.616, 23.231], [-0.299, 3.784, 22.818], [2.976, 0.939, 15.16], [0.472, 2.089, 17.513], [0.875, 4.218, 17.417], [0.675, 6.144, 14.245], [2.874, 9.648, 16.05], [8.097, 1.578, 20.46], [9.795, 3.962, 18.74], [9.277, 9.374, 22.634], [4.817, 7.6, 18.769], [3.967, 5.778, 18.938], [4.864, 9.68, 16.895], [9.483, 1.893, 18.791], [7.743, 8.352, 23.405], [8.03, 6.476, 20.867], [8.893, 5.403, 22.392], [5.41, 2.25, 21.405], [3.501, 2.647, 18.268], [2.433, 2.41, 21.756], [4.613, 5.69, 20.984], [6.034, 0.204, 19.184], [2.049, 5.316, 22.235], [2.698, 0.292, 22.998], [8.202, 9.307, 20.923], [6.105, 4.172, 21.25], [7.819, 5.408, 17.186], [3.024, 9.718, 20.7], [7.8, 2.355, 17.666], [9.976, 7.063, 22.878], [3.892, 9.23, 22.468], [2.686, 6.248, 14.117], [9.164, 9.558, 15.511], [4.35, 3.951, 23.313], [5.211, 0.311, 22.958], [7.738, 3.59, 22.296], [8.345, 4.77, 14.101], [0.637, 10.07, 15.859], [8.876, 5.854, 19.051], [2.154, 3.885, 19.327], [9.104, 2.095, 22.175], [-0.134, 7.639, 19.487], [-0.075, 0.646, 22.785], [2.32, 6.835, 19.857], [6.524, 3.938, 17.806], [6.547, 0.41, 21.332], [1.434, 7.359, 18.175], [2.863, 7.907, 15.252], [2.596, 7.644, 22.694], [1.406, 0.514, 21.264], [7.856, 7.646, 18.608], [1.013, 7.121, 21.486], [5.518, 9.064, 21.065], [0.078, 2.21, 20.69], [-0.225, 5.42, 20.801], [0.555, 9.09, 21.601], [5.167, 2.455, 16.987], [2.58, 3.214, 16.558], [6.19, 2.917, 14.408], [6.398, 7.306, 17.166], [10.185, 2.185, 13.851], [5.245, 5.498, 17.359], [8.051, 2.184, 13.814], [4.147, 2.876, 14.916], [-0.113, 6.173, 17.447], [6.122, 4.909, 13.366], [0.964, 1.752, 15.475], [6.582, 0.676, 17.048], [8.123, 7.902, 15.908], [8.624, 10.262, 17.568], [0.125, 4.057, 15.631], [4.306, 5.13, 14.611], [9.3, 6.034, 15.493], [7.837, 0.451, 15.109], [10.376, 4.286, 13.223], [2.46, 5.797, 17.501], [3.202, 1.977, 12.425]]}, "notes_on_the_results": {"known_limit": "Where our DFT code holds a lanthanide's 4f shell in the core, it uses pslibrary's PAW files with an added f projector. That projector was set by agreement with VASP, so a repeat in VASP isn't wholly independent. "}, "run_times": ["melt and quench of 2 cells with the learned potential PET-MAD, 64 runs (164 atoms): 2,231 to 6,120 s each on 4 vCPUs (AMD EPYC, Intel Xeon).", "r²SCAN relaxation in our DFT code, 128 runs (164 atoms): 119 to 1,340 s each on 16 vCPUs (AMD EPYC, Intel Xeon).", "HSE06 single point in our DFT code, 4 runs (164 atoms): 562 to 1,025 s each on 16 vCPUs (AMD EPYC, Intel Xeon)."]}